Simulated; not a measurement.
{"formula": "CePS4", "space_group": "I4_1/acd", "property": "magnetic ground state among collinear orders", "method": {"name": "r²SCAN", "program": "dft", "known_error": "On compounds of Ce, Yb and the actinides in our tests, it told rightly whether a magnet has a net moment or is an antiferromagnet in 29 of 41, and gave moments to 30 of 43 that have no magnetic order. Its competing phases and elements may have used any of our builds. Put on one zero, their energies agreed within 0.13 meV per atom in nine of ten, but about one magnetic run in fifty ended in another state."}, "notes": ["The moments are spins alone, and a site's is that within a sphere whose radius is about 0.4 of its atom's shortest bond.", "A label such as Ce1 counts that element's sites, in the structure's order.", "r²SCAN leaves the 4f electron of trivalent Ce at the Fermi level, which can make an insulator a metal. A partly filled 4f shell has several states in r²SCAN, and a calculation can end in one that is up to 0.1 eV per atom above the lowest.", "The moment on Ce is the spin alone, without the orbital moment, which opposes the spin and is usually larger."], "caution": "Some of these results are doubtful; see the notes after them.", "structure": {"origin_choice": 2, "cell": {"a": 11.044, "c": 19.434}, "sites": [["Ce", "8a", 0, 0.25, 0.375], ["Ce", "8b", 0, 0.25, 0.125], ["P", "16e", 0.036, 0, 0.25], ["S", "32g", 0.068, 0.0022, 0.8367], ["S", "32g", 0.0945, 0.1143, 0.0021]], "relaxed_in": "r²SCAN", "starting_structure": "a calculated one from the Materials Project"}, "values": {"magnetic_order": "antiferromagnetic", "net_moment_μB_per_formula_unit": 0.0, "site_moments_μB": {"Ce1": [1.0, -1.0], "Ce2": [1.01, -1.01]}}, "ground_state": {"method": "r²SCAN", "program": "dft", "energy_above_hull_meV_per_atom": 0}, "notes_on_the_results": {"notes": ["By their coarse meshes of k-points, the list's energies can be several meV off.", "Learned potentials relaxed some other structures of this formula and put them higher, and DFT didn't calculate them, so one may still be lower.", "Spins are opposed in half of the Ce1–Ce2 pairs at 4.86 Å and in half at 5.52 Å.", "This is the lowest state found from 40 collinear starts. The list's distances and energies, per Ce, are from rougher runs with fewer k-points, on the structure relaxed from parallel spins. With the full k-points, and relaxed only where that promised a gain, this state lies 7.1 meV per Ce below parallel spins. Relaxing this order promised next to no gain, so its structure is the one to which the parallel start relaxed. The list leaves out further states, from −7.4 up.", "Beside the open 4f shell of trivalent Ce, the gap in r²SCAN usually opens at the 4f levels, and one of this size was typically a third of HSE06's in our tests."]}}